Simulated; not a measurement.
{"formula": "Mg2Rh4Si3", "space_group": "Cmce", "property": "Bader charges", "method": {"name": "r²SCAN, with Bader's analysis of the density", "program": "our DFT code", "known_error": "In our tests on over 100 crystals, our DFT code's and VASP's mean charges of an element differed by 0.01 e in the median, and by about 0.3 e at most, in perchlorates, where our DFT code's match a calculation with all the electrons."}, "notes": ["Sites are numbered by element in the order of the structure's list, and are given only where an element's atoms differ by 0.05 e or more.", "A Bader charge is not an oxidation state: in a salt it's usually smaller, and in an alloy it also counts how the atoms share the space.", "Our own script averages the atoms' charges, and gives any maximum of the density on a bond between two like atoms of a non-metal or metalloid to those atoms.", "Electrons between the atoms, as in an electride, count as an atom's unless the density has a maximum there."], "values": {"mean_charges_e": {"Mg": 1.63, "Rh": -1.33, "Si": 0.69}, "charges_of_unlike_sites_e": {"Rh1": -1.42, "Rh2": -1.25}, "mean_basin_volumes_Å3": {"Mg": 5.7, "Rh": 21.0, "Si": 12.1}}, "structure": {"cell": {"a": 5.505, "b": 13.565, "c": 7.048}, "sites": [["Mg", "8f", 0, 0.1057, 0.4231], ["Rh", "8e", 0.25, 0.4445, 0.25], ["Rh", "8f", 0, 0.1805, 0.0311], ["Si", "4a", 0, 0, 0], ["Si", "8e", 0.25, 0.2731, 0.25]], "relaxed_in": "r²SCAN", "starting_structure": "a calculated one from the Alexandria database"}, "ground_state": {"method": "r²SCAN", "program": "our DFT code", "energy_above_hull_meV_per_atom": 42, "magnetic_order": "none"}, "run_times": {"this_property": ["Our DFT code, r²SCAN single point with Bader charges (18 atoms, 360 k-points): 27 s on 16 vCPUs (AMD EPYC)."]}}